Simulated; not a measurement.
{"formula": "Rb2TeBr6", "space_group": "Fm-3m", "property": "an insulator's gap by self-consistent GW, the same whatever the starting functional", "method": {"name": "QSGW, starting from the crystal as relaxed in r²SCAN+rVV10", "program": "VASP 6.6.1; our DFT code", "as_run": ["QSGW, by VASP on top of our DFT code's G₀W₀, on the structure that r²SCAN+rVV10 relaxed in our DFT code, without spin–orbit coupling or phonons. Starting from HSE06, the levels and orbitals are iterated in both G and the screening."], "by_quantity": ["band gap, least direct gap: QSGW"], "in_general": "Quasiparticle self-consistent GW iterates the levels and orbitals until they reproduce themselves, so it doesn't depend on the starting functional. Its screening lacks the attraction between electrons and holes and is too weak, so its gaps were 0.55 eV wider than measured ones on average over 154 crystals (Großmann and colleagues, 2025). Spin–orbit coupling and phonons, which both narrow gaps, are left out. Our DFT code calculates the first step and VASP the further cycles. Our own scripts extrapolate the first step in plane waves and k-points, add the cycles' change, corrected for their coarse mesh, and interpolate onto denser bands."}, "notes": ["QSGW, by VASP on top of our DFT code's G₀W₀, on the structure that r²SCAN+rVV10 relaxed in our DFT code, without spin–orbit coupling or phonons. Starting from HSE06, the levels and orbitals are iterated in both G and the screening."], "values": {"band_gap_by_QSGW_in_eV": 3.79, "least_direct_gap_by_QSGW_in_eV": 4.17}, "structure": {"cell": {"a": 10.701}, "sites": [["Rb", "8c", 0.25, 0.25, 0.25], ["Te", "4a", 0, 0, 0], ["Br", "24e", 0.2528, 0, 0]], "relaxed_in": "r²SCAN+rVV10", "starting_structure": "a calculated one from the Materials Project"}, "notes_on_the_results": {"notes": ["Band gap by QSGW: 3.79 eV, indirect, from W to L. The least direct gap is 4.17 eV, at L.", "Between the two edge states HSE06 gives a gap of 2.42 eV, one step of GW from it gives 3.42 and QSGW gives 3.79.", "Spin–orbit coupling narrows r²SCAN's gap by 0.08 eV, which isn't included."], "on_the_method": {"caveats": ["The numerical error is about ±0.18 eV, its largest part from interpolating between the mesh's k-points."], "uncertainty_of_the_calculation": {"band gap": "0.18 eV"}}}, "run_times": {"this_calculation": ["Our DFT code, G₀W₀@HSE06 quasiparticle energies with their ground state, 2 runs (9 atoms, 734 bands, 100 eV screening cutoff): 45 s (2×2×2 k-mesh) and 56 s (16 k-points) on 4 vCPUs (Intel Xeon).", "Our DFT code, G₀W₀@r²SCAN quasiparticle energies with their ground state, 3 runs (9 atoms, 1 k-point): from 11 s (734 bands, 100 eV screening cutoff) to 27 s (1,542 bands, 165 eV screening cutoff) on 4 vCPUs (Intel Xeon), summing to 55 s.", "Our DFT code, G₀W₀@r²SCAN quasiparticle energies with their ground state (9 atoms, 1 k-point, 2,984 bands, 260 eV screening cutoff): 2.3 min on 16 vCPUs (Intel Xeon).", "Our DFT code, r²SCAN+rVV10 single point with band energies (9 atoms, 3×3×3 k-mesh, bands at 1 k-point): 5 s on 4 vCPUs (Intel Xeon).", "Our DFT code, r²SCAN single point, 2 runs (9 atoms): 5 s (5×5×5 k-mesh) and 7 s (3×3×3 k-mesh) on 4 vCPUs (Intel Xeon).", "Our DFT code, r²SCAN single point with band energies, 2 runs (9 atoms, 3×3×3 k-mesh): 6 s (bands at 22 k-points) and 10 s (bands at 13 k-points) on 4 vCPUs (Intel Xeon).", "Our DFT code, r²SCAN+SOC single point with band energies (9 atoms, 3×3×3 k-mesh, with a search for the band edges over many further k-points): 5 s on 16 vCPUs (AMD EPYC)."]}}